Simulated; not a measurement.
{"formula": "K2UI4Br2", "space_group": "C2/m", "property": "refractive index and optical absorption", "method": {"name": "r²SCAN+U by independent particles, moved to HSE06's gap, without excitons, local fields, phonons or spin–orbit coupling", "program": "dft", "known_error": "We have no test on magnets, and in our tests on 54 other crystals with direct gaps over 1.2 eV, it missed the refractive index measured below the gap by 3% on average."}, "notes": ["In a magnet one shift for all transitions is crude, and those within an ion's own shell, which colour many such crystals, are missing. With uranium, spin–orbit coupling could lower the edge by anything from almost nothing to about 1.2 eV, and no value from this spectrum is corrected for that. If p, d or f levels of uranium and I form a band edge, spin–orbit coupling mixes them, which can brighten a weak or forbidden transition, though not one that parity forbids, and can shrink the spread between polarisations. r²SCAN+U misplaces the f levels of uranium, so the transitions from or to them are unreliable.", "Spin–orbit coupling, which is left out, splits a partly filled f shell, and may change the gap and this spectrum markedly.", "The onsets share the error of HSE06's gap. We have no test on such magnets, and in our tests on four magnetic dioxides of actinides HSE06 missed the measured gap by 0.3 eV on average.", "The remaining notes are on the crystal's structure and ground state.", "The ground state's moments on uranium are the spins alone, without the orbital moments that spin–orbit coupling brings. The real moments on uranium, and their order, may be quite different, or they may vanish.", "In our tests on UO₂, CeO₂ and CeF₃, the gap in r²SCAN+U was about 1 to 3 eV too narrow (against the measured gaps in Chen and Kaltsoyannis, J. Phys. Chem. C 126, 11426, 2022; Lukens et al., Chemical Science, 2023; and Itoh et al., Journal of Luminescence, 2009).", "With spin–orbit coupling a gap in r²SCAN+U is usually too narrow, so it needn't be nearer the real one than the gap without.", "r²SCAN+U can choose the wrong magnetic order, or give one to a crystal that really has none."], "caution": "The crystal's structure or ground state is in some doubt; see the notes after the results.", "structure": {"cell": {"a": 13.666, "b": 8.374, "c": 8.329, "beta": 125.7}, "sites": [["K", "4i", 0.2403, 0, 0.7403], ["U", "2a", 0, 0, 0], ["I", "8j", 0.0497, 0.2525, 0.3003], ["Br", "4i", 0.24, 0, 0.1402]], "relaxed_in": "r²SCAN+U (U = 1 eV on uranium)", "starting_structure": "a calculated one, made by putting other elements into a structure from the Materials Project or the Crystallography Open Database and relaxing it with the learned potential PET-OMat"}, "values": {"refractive_index_at_long_wavelengths": 1.86, "electronic_permittivity": 3.47, "refractive_index_at_589_nm": 1.93, "refractive_index_at_589_nm_by_polarisation": {"at 23° from a": 1.89, "at 14° from c": 1.95, "at 6° from b": 1.95}, "birefringence_at_long_wavelengths": 0.051, "birefringence_at_589_nm": 0.067, "abbe_number": null, "onset_of_direct_absorption_at_1_per_μm_eV": 2.89, "onset_above_band_gap_eV": 0.19, "onset_of_direct_absorption_at_10_per_μm_eV": 4.16, "direct_absorption_at_589_nm_per_μm": 0, "efficiency_of_an_ideal_solar_cell_0.5_μm_thick_by_direct_absorption_percent": 4.8}, "ground_state": {"method": "r²SCAN+U", "program": "dft", "energy_above_hull_meV_per_atom": 22, "magnetic_order": "antiferromagnetic", "kind_of_order_is_decided_in_this_method": false}, "notes_on_the_results": {"notes": ["Every transition is moved up by 1.14 eV, which makes the least direct gap 2.73 eV, as in HSE06. The band gap in HSE06 is 2.70 eV, and without phonons nothing is absorbed between the two.", "The transition across r²SCAN+U's least direct gap is forbidden or nearly so: its Kane energy 2|p|²/m is under 0.01 eV. The first transition at that point whose mean Kane energy is 1 eV or more lies 2.30 eV higher.", "Some polarisation reaches 1 per μm at 2.86 eV, and each has done so by 3.03 eV. But they don't all reach it at once until 3.24 eV.", "Up to 10 eV, the mean ε₂, smoothed by 0.1 eV, has peaks of 0.80 at 3.5 eV, 2.2 at 4.9 eV, 3.2 at 6.0 eV and 5.6 at 8.4 eV.", "The mean index rises by 0.0614 from 656 to 486 nm, for an Abbe number of 15.2, which doesn't count, since the crystal absorbs at or near those wavelengths.", "Sunlight (AM1.5G) offers 4.0 mA/cm² above the band gap of 2.70 eV, of which a film 500 nm thick on a mirror, with no reflection at its front, absorbs 2.2. With only the radiative loss of a perfect absorber with that gap, a film's efficiency would be 4.8%.", "The remaining notes are on the crystal's structure and ground state.", "Started from a learned potential's guess instead, DFT relaxes the crystal into another form, with space group P-1 and 42.92 Å³ per atom, which is 14 meV per atom lower, and which the energy above the hull doesn't count.", "The magnetic order is undecided, since the lowest states are too close to rank with confidence. The spins lie 8.0 Å or more apart and hardly couple, so they would be paramagnetic at all but the lowest temperatures.", "The gap depends on the order: in r²SCAN+U and on the same k-points, another state, with a net moment of 2.0 μB per formula unit, has a gap that is 0.14 eV narrower."]}, "run_times": {"this_property": ["HSE06 single point with band energies, with its SCF unconverged, 2 runs (18 atoms, 12 k-points, bands at 6 k-points, spin-polarised): 1.8 to 3.9 min each on 32 vCPUs (Intel Xeon).", "PBEsol+U single point, 2 runs (18 atoms, 4 k-points, spin-polarised): 18 s to 4.1 min each on 4 vCPUs (Intel Xeon).", "PBEsol+U search for the lowest filling of the orbitals (18 atoms, 4 k-points, spin-polarised, light settings): 6.8 min on 4 vCPUs (Intel Xeon).", "HSE06 single point with band energies (18 atoms, 12 k-points, bands at 6 k-points, spin-polarised): 73 min on 32 vCPUs (Intel Xeon).", "r²SCAN+U single point with independent-particle optics, 2 runs (18 atoms, 64 k-points, spin-polarised): 4.2 min (1 k-point for the optics, 65 empty bands) and 2.0 h (152 empty bands, k·p interpolation between the k-points) on 16 vCPUs (Intel Xeon).", "Together these used 75 vCPU-hours."]}}